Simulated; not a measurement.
{"formula": "BaMo2F8", "space_group": "Immm", "property": "infrared spectrum", "method": {"name": "r²SCAN+U (U = 2.7 eV on Mo), from the harmonic vibrations at Γ and the Born charges, with those charges from Berry phases, and with the electronic permittivity in HSE06", "program": "dft", "known_error": "In our tests of r²SCAN on 200 measured infrared and Raman lines of 41 crystals, half of the frequencies were within 1.6% and nine in ten within 7%, soft ones worst, but no intensity was compared with a measurement; none of those tests was on a magnet."}, "notes": ["In our tests HSE06's electronic permittivity was 5% below the measured one in MnO, and 7 to 25% below PBEsol+U's in four oxides.", "By symmetry, the optical modes are 5Ag + 2B1g + 3B2g + 5B3g, seen in Raman spectra alone; 5B1u + 5B2u + 4B3u, seen in infrared spectra alone; and Au, seen in neither.", "Only a few kinds of bond are examined in naming a mode's motion, so it may also stretch others.", "The magnetic order has less symmetry than the atoms, and the modes are averaged over its domains, so any splitting that it causes is left out.", "The lines are at their harmonic, transverse frequencies. Stability away from Γ wasn't calculated. Intensities are areas, averaged over directions and for a mole of the formula as it's written. A relative one has the largest as 100, and is null where symmetry forbids the line. Brackets give the direction of the field that is absorbed. Only the main shares of the kinetic energy are given.", "The remaining notes are on the crystal's structure and ground state.", "The gap in r²SCAN+U may be too narrow, but a U on Mo or W can also open a gap in a crystal that is really a metal.", "r²SCAN+U can choose the wrong magnetic order, or give one to a crystal that really has none."], "caution": "Some of these results are doubtful; see the notes after them.", "structure": {"cell": {"a": 4.125, "b": 8.226, "c": 9.511}, "sites": [["Ba", "2a", 0, 0, 0], ["Mo", "4j", 0.5, 0, 0.3227], ["F", "4g", 0, 0.3431, 0], ["F", "4i", 0, 0, 0.3099], ["F", "8l", 0, 0.3472, 0.3434]], "relaxed_in": "r²SCAN+U (U = 2.7 eV on Mo)", "starting_structure": "a calculated one from the Alexandria database"}, "values": {"infrared_active_lines": 14, "strongest_line_cm-1": 513, "its_intensity_km_per_mol": 960, "total_intensity_km_per_mol": 3069, "highest_polar_longitudinal_frequency_cm-1": 622, "lines": [{"frequency_cm-1": 68, "symmetry": "B2g", "relative_intensity": null, "raman_active": true, "kinetic_energy": "Mo 64%, F 36%"}, {"frequency_cm-1": 79, "symmetry": "B3g", "relative_intensity": null, "raman_active": true, "kinetic_energy": "Mo 60%, F 40%"}, {"frequency_cm-1": 83, "symmetry": "B3u (∥ a)", "relative_intensity": 6, "raman_active": false, "kinetic_energy": "Ba 71%, Mo 19%"}, {"frequency_cm-1": 100, "symmetry": "B2u (∥ b)", "relative_intensity": 3, "raman_active": false, "kinetic_energy": "Ba 65%, Mo 22%"}, {"frequency_cm-1": 124, "symmetry": "B1u (∥ c)", "relative_intensity": 12, "raman_active": false, "kinetic_energy": "Ba 70%, F 18%"}, {"frequency_cm-1": 131, "symmetry": "B2u (∥ b)", "relative_intensity": 6, "raman_active": false, "kinetic_energy": "F 91%"}, {"frequency_cm-1": 146, "symmetry": "Au", "relative_intensity": null, "raman_active": false, "kinetic_energy": "F 100%"}, {"frequency_cm-1": 150, "symmetry": "B3g", "relative_intensity": null, "raman_active": true, "kinetic_energy": "F 92%"}, {"frequency_cm-1": 157, "symmetry": "Ag", "relative_intensity": null, "raman_active": true, "kinetic_energy": "F 68%, Mo 32%"}, {"frequency_cm-1": 165, "symmetry": "B1g", "relative_intensity": null, "raman_active": true, "kinetic_energy": "F 100%"}, {"frequency_cm-1": 170, "symmetry": "B3u (∥ a)", "relative_intensity": 8, "raman_active": false, "kinetic_energy": "F 98%"}, {"frequency_cm-1": 183, "symmetry": "B1g", "relative_intensity": null, "raman_active": true, "kinetic_energy": "F 100%"}, {"frequency_cm-1": 196, "symmetry": "B1u (∥ c)", "relative_intensity": 0, "raman_active": false, "kinetic_energy": "F 94%"}, {"frequency_cm-1": 218, "symmetry": "B2g", "relative_intensity": null, "raman_active": true, "kinetic_energy": "F 80%, Mo 20%"}, {"frequency_cm-1": 218, "symmetry": "B3u (∥ a)", "relative_intensity": 14, "raman_active": false, "kinetic_energy": "F 76%, Mo 24%"}, {"frequency_cm-1": 222, "symmetry": "B2u (∥ b)", "relative_intensity": 0, "raman_active": false, "kinetic_energy": "F 94%"}, {"frequency_cm-1": 231, "symmetry": "Ag", "relative_intensity": null, "raman_active": true, "kinetic_energy": "F 77%, Mo 23%"}, {"frequency_cm-1": 232, "symmetry": "B3g", "relative_intensity": null, "raman_active": true, "kinetic_energy": "F 95%"}, {"frequency_cm-1": 268, "symmetry": "B1u (∥ c)", "relative_intensity": 12, "raman_active": false, "kinetic_energy": "F 89%"}, {"frequency_cm-1": 322, "symmetry": "Ag", "relative_intensity": null, "raman_active": true, "kinetic_energy": "F 84%, Mo 16%"}, {"frequency_cm-1": 373, "symmetry": "B3g", "relative_intensity": null, "raman_active": true, "kinetic_energy": "F 86%", "motion": "stretches Mo–F"}, {"frequency_cm-1": 386, "symmetry": "B2u (∥ b)", "relative_intensity": 27, "raman_active": false, "kinetic_energy": "F 81%, Mo 19%", "motion": "stretches Mo–F"}, {"frequency_cm-1": 419, "symmetry": "B1u (∥ c)", "relative_intensity": 83, "raman_active": false, "kinetic_energy": "F 72%, Mo 27%", "motion": "stretches Mo–F"}, {"frequency_cm-1": 420, "symmetry": "Ag", "relative_intensity": null, "raman_active": true, "kinetic_energy": "F 87%", "motion": "stretches Mo–F"}, {"frequency_cm-1": 475, "symmetry": "B2u (∥ b)", "relative_intensity": 29, "raman_active": false, "kinetic_energy": "F 89%", "motion": "stretches Mo–F"}, {"frequency_cm-1": 477, "symmetry": "B3g", "relative_intensity": null, "raman_active": true, "kinetic_energy": "F 87%", "motion": "stretches Mo–F"}, {"frequency_cm-1": 513, "symmetry": "B2g", "relative_intensity": null, "raman_active": true, "kinetic_energy": "F 83%, Mo 17%", "motion": "stretches Mo–F"}, {"frequency_cm-1": 513, "symmetry": "B3u (∥ a)", "relative_intensity": 100, "raman_active": false, "kinetic_energy": "F 83%, Mo 17%", "motion": "stretches Mo–F"}, {"frequency_cm-1": 523, "symmetry": "B1u (∥ c)", "relative_intensity": 18, "raman_active": false, "kinetic_energy": "F 95%", "motion": "stretches Mo–F"}, {"frequency_cm-1": 531, "symmetry": "Ag", "relative_intensity": null, "raman_active": true, "kinetic_energy": "F 84%, Mo 16%", "motion": "stretches Mo–F"}]}, "ground_state": {"method": "r²SCAN+U", "program": "dft", "energy_above_hull_meV_per_atom": 43, "magnetic_order": "antiferromagnetic"}, "notes_on_the_results": {"notes": ["The second strongest line, at 419 cm⁻¹, is 83% as strong as the strongest, so a small error could make them change places.", "The Born charges, as means over directions and each element's atoms, are 2.68 for Ba, 3.38 for Mo and −1.18 for F. A line's dipole needn't follow from the mean Born charges, since their principal values run from 2.63 to 3.96 for Mo and from −2.65 to −0.44 for F.", "The remaining notes are on the crystal's structure and ground state.", "The crystal's relaxation began in space group C2/m with 11 atoms in the primitive cell, and ended within 0.03 Å of the higher symmetry of space group Immm.", "A U works against bonds between atoms of Mo or W, and favours moments in their place. In this crystal, atoms of Mo or W have moments, and their polyhedra share edges or faces. Not all such neighbours really bond. But if these do, their moments, their couplings and the gap may be false, and a form with shorter bonds may be more stable."]}, "run_times": {"this_property": ["r²SCAN+U finite-difference Γ-point phonons with their ground state (22 atoms, 36 k-points, spin-polarised): 7.6 min on 16 vCPUs (Intel Xeon).", "r²SCAN+U single point with Berry-phase polarisation, 34 runs (22 atoms, 48 k-points, spin-polarised): 13 to 51 s each on 16 vCPUs (Intel Xeon), summing to 17 min.", "HSE06 single point (22 atoms, 12 k-points, spin-polarised): 41 s on 16 vCPUs (Intel Xeon).", "HSE06 DFPT permittivity and Born charges with their ground state (22 atoms, 12 k-points, further k-points of its own for the field's response, spin-polarised): 4.8 min on 32 vCPUs (Intel Xeon).", "Together these used 9.3 vCPU-hours."]}}